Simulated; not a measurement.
{"formula": "RbTmO2", "space_group": "R-3m", "property": "point defect", "of": {"defect": "Zr on Tm's site"}, "method": {"name": "DD-RSH-CAM supercell at one k-point, with the atoms held where r²SCAN left them after a search in PBEsol, and corrected for its size", "program": "VASP 6.6.1, with our DFT code for the band gap and the permittivities, and pydefect 0.10.1 for the correction", "known_error": "Seventeen donors' levels were 0.19 eV from measured ones on average, but the six deeper than 0.1 eV were 0.4 off and the worst 1.7."}, "notes": ["Charges from +1 to −1 were calculated, in a supercell of 48 atoms whose images lie 9.6 Å apart. There, at one mean-value k-point, away from Γ, VASP relaxed ten defect structures with PBEsol, and then, with r²SCAN, the best at each charge that the defect held. A relaxation stops, often at its first step in the second functional, once it is predicted to gain under 4 meV more in the first or 8 meV in the second, and that gain is counted. One that runs out of steps may have up to 50 meV left. The size correction (after Kumagai and Oba) uses a static permittivity of 9.8 to 15.9 by axis.", "Only the nearest neighbours are listed, so longer bonds may be left out.", "In our tests on nine oxides of Zn, Cd or main-group metals, DD-RSH-CAM's gap was always wider than the measured one, by 0.7 eV on average. So this gap may be too wide, and levels may lie nearer one edge or both than is given.", "The remaining notes are on the crystal's structure and ground state.", "Tm is calculated as trivalent, with its 4f electrons held in the core, so their moment and levels are left out. Its PAW file is pslibrary's, regenerated with an added f projector that was set by agreement with VASP.", "Tm's empty 4f level may really lie below the conduction band, and narrow the gap.", "The gap in r²SCAN is usually too narrow, unless a real 4f level lies inside it."], "caution": "Some of these results are doubtful; see the notes after them.", "values": {"host_band_gap_eV": 6.8, "stable_charges": [1, 0], "further_charges_may_be_stable": true, "transition_levels": [{"charges": "+1/0", "above_valence_band_eV": 6.16, "below_conduction_band_eV": 0.65}]}, "structure": {"cell": {"a": 3.413, "c": 19.455}, "sites": [["Rb", "3a", 0, 0, 0], ["Tm", "3b", 0, 0, 0.5], ["O", "6c", 0, 0, 0.2244]], "relaxed_in": "r²SCAN", "starting_structure": "a measured one from the Crystallography Open Database"}, "ground_state": {"method": "r²SCAN", "program": "our DFT code", "energy_above_hull_meV_per_atom": 0, "magnetic_order_without_4f_moments": "none"}, "notes_on_the_results": {"notes": ["VASP then ran DD-RSH-CAM on three of the defect's structures and on the perfect cell, with the atoms held. Those are the states that were stable in r²SCAN or might become so, with any other spin that lay lowest in PBEsol but that neither of the two could hold, and the hybrid hasn't tested any other charge. The valence-band top is the perfect cell's highest level, moved by r²SCAN's step from its k-point to the true top, and the gap of 6.8 eV is DD-RSH-CAM's by our DFT code. The 4f electrons of Tm are held in the core, so any band edge, level or trapping that they would bring is left out. DD-RSH-CAM's share of exact exchange falls from 100% at short range to 29% at long range, which is the inverse of the crystal's electronic permittivity, and is half way between at 0.3 Å.", "As the Fermi level rises through the gap, the defect's charge goes from +1 to 0. (+1/0) lies 6.16 eV above the valence-band top and 0.65 eV below the conduction-band bottom. No negative state was found to be stable in the gap (but no starting structure put a second electron into the first one's distortion).", "Counting from the valence-band top, the study from r²SCAN's energies, in HSE06's gap of 5.2 eV, has (+1/0) at 4.51 eV. That puts (+1/0) 0.64 eV below HSE06's conduction-band bottom. That study's energy at a charge of 0 isn't plain r²SCAN's, whose self-interaction tends to spread a carrier. The trapped electron's energy is taken from its orbital, as calculated in the same structure without that carrier.", "At a charge of +1, it has 6 O at 2.15 Å, where Tm had 6 O at 2.27 Å. At a charge of 0, with one unpaired electron and 74% of the atoms' spin on one Zr, it has 6 O at 2.21 to 2.25 Å, where Tm had 6 O at 2.27 Å.", "With self-interaction taken out, the study in r²SCAN traps an electron 0.64 eV from the conduction-band bottom, at a charge of 0. Methods can differ by half an eV or more on such a carrier, even on one structure.", "Where Zr has a partly filled d or f shell, its levels are less sure, since its structures and spins come from semilocal functionals, and a hybrid too can misplace such a shell. At a charge of −1 the extra electrons spread widely from each of the search's usual starting structures that settled in PBEsol, whose conduction band lies too low. So four distorted starting structures were relaxed again at a k-point where that band lies 0.32 eV higher. None gave a settled structure with those electrons localised in the gap. A DX centre isn't ruled out.", "Another form of this crystal is 2 meV per atom lower, so this one may be unstable to a distortion that this supercell can't hold."]}, "run_times": {"this_property": ["Our DFT code, r²SCAN DFPT permittivity and Born charges with their ground state (4 atoms, 196 k-points, 256-point k-mesh for the field's response in a reduced basis, 672-point k-mesh for the sum of the electric susceptibility): 91 s on 4 vCPUs (AMD EPYC).", "Our DFT code, RPA@r²SCAN dielectric matrix at one q-point with its ground state (4 atoms, 16 k-points, 587 empty bands, 150 eV screening cutoff): 7 s on 4 vCPUs (Intel Xeon).", "Our DFT code, DD-RSH-CAM single point (4 atoms, 100 k-points): 10 s on 16 vCPUs (Intel Xeon).", "Our DFT code, DD-RSH-CAM's screened stand-in single point with band energies (4 atoms, 100 k-points, bands at 1 k-point): 16 s on 16 vCPUs (Intel Xeon).", "Our DFT code, r²SCAN single point (4 atoms, 196 k-points): 5 s on 4 vCPUs (Intel Xeon).", "Our DFT code, HSE06 single point with band energies (4 atoms, 100 k-points, bands at 1 k-point): 30 s on 16 vCPUs (Intel Xeon).", "Our DFT code, r²SCAN single point with band energies (4 atoms, 432 k-points, bands at 4 k-points): 6 s on 4 vCPUs (Intel Xeon).", "Our DFT code, r²SCAN DFPT Γ-point phonons, permittivity and Born charges with their ground state (4 atoms, 196 k-points, 256-point k-mesh for the field's response in a reduced basis, 672-point k-mesh for the sum of the electric susceptibility): 2.7 min on 4 vCPUs (Intel Xeon).", "pydefect, finite-size charge corrections, 15 runs: 2 to 4 s each on 4 vCPUs, summing to 37 s.", "Its runs, timed or not, include those on the perfect crystal, and the semilocal search for the defect's structures."]}}